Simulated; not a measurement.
{"formula": "GdPd3", "space_group": "Pm-3m", "property": "relaxed structure and ground state", "method": {"name": "r²SCAN", "program": "ABINIT 10.8.3", "in_general": "The crystal is relaxed with density functional theory in ABINIT, a plane-wave PAW code, using r²SCAN, a meta-GGA functional, with spin. DFT starts from a learned potential's guess (PET-MAD or PET-OMat) where that lies near the starting structure, and from the starting structure too where the guess goes far. A few collinear magnetic orders are tried wherever a moment survives, and the relaxation keeps the starting symmetry unless such an order lowers it. All this is at 0 K, for perfectly ordered crystals, without zero-point energy, spin–orbit coupling, a Hubbard U or long-range dispersion forces. ABINIT's PAW files are the JTH set, which was made with PBE."}, "caution": "Some of these results are doubtful; see the notes after them.", "values": {"volume_Å3_per_atom": 17.58, "density_g_per_cm3": 11.25, "formation_energy_eV_per_atom": -0.839, "band_gap_eV": 0.0, "magnetic_order": "ferromagnetic", "net_spin_moment_μB_per_formula_unit": 7.11, "largest_atomic_spin_moment_μB": 7.03}, "structure": {"cell": {"a": 4.127}, "sites": [["Gd", "1a", 0, 0, 0], ["Pd", "3c", 0, 0.5, 0.5]], "relaxed_in": "r²SCAN", "starting_structure": "a measured one from the Crystallography Open Database", "before_relaxation": {"space_group": "Pm-3m", "cell": {"a": 4.08}, "sites": [["Gd", "1a", 0, 0, 0], ["Pd", "3c", 0, 0.5, 0.5]]}}, "measured": ["Measured at an unlisted temperature: a = 4.080 Å (Pramana, Journal of Physics 22, 329, 1984; COD 1522422). The relaxed volume is 3.5% larger."], "notes_on_the_results": {"notes": ["Relaxed GdPd₃: space group Pm-3m, 4 atoms in the primitive cell, 17.58 Å³ per atom, 11.25 g/cm³", "Neighbours: Gd has 12 Pd at 2.92 Å [cuboctahedron]. Pd has 4 Gd at 2.92 Å and 8 Pd at 2.92 Å [cuboctahedron].", "Formation energy: −0.839 eV per atom, from ferromagnetic hcp Gd (space group P6_3/mmc) and fcc Pd (space group Fm-3m, ferromagnetic in r²SCAN, unlike the real metal; the moments lower it by about 10 meV per atom).", "Magnetism: undecided, since the lowest states are too close to rank with confidence. One has opposed spins and no net moment, and the results here are for another, which is ferromagnetic, with a net moment of 7.11 μB per formula unit (μ₀M = 1.179 T). The moments within atomic spheres, whose radii are about 0.4 of each atom's shortest bond and so grow with it, are Gd 7.03 μB.", "This is the lowest state found from four collinear starts (one more did not converge). On the structure relaxed from parallel spins, rougher runs with fewer k-points give the states these energies in meV per Gd, by the share of Gd–Gd pairs that are opposed: parallel, 0; 1/3 at 4.13 Å, +6.4; all at 4.13 Å, +33; 2/3 at 4.13 Å, +36. With the full k-points, and relaxed only where that promised a gain, the best other state lies 2.6 meV per Gd higher.", "Band gap (r²SCAN): none, so it is a metal. The density of states at the Fermi level, averaged over about 0.1 eV, is 0.26 per eV per atom. Its spin polarisation is 3%, in favour of the minority spin."]}, "run_times": {"this_calculation": ["ABINIT, r²SCAN single point, 7 runs (spin-polarised): from 1.8 min (4 atoms, 5×5×5 k-mesh, light settings) to 2.3 h (8 atoms, 250 k-points, light settings) on 16 vCPUs, summing to 5.7 h.", "The learned potential PET-OMat, finite-difference Hessian to precondition DFT's relaxation, 3 runs (4 atoms): 9 to 10 s each on 4 vCPUs (AMD EPYC), summing to 28 s.", "ABINIT, r²SCAN relaxation, 3 runs (4 atoms, spin-polarised, 2 steps): from 4.2 min (7×7×7 k-mesh) to 14 min (1,458 k-points) on 16 vCPUs, summing to 30 min.", "ABINIT, r²SCAN single point, unfinished (16 atoms, 128 k-points, spin-polarised, light settings): 8.0 h on 16 vCPUs (AMD EPYC).", "ABINIT, r²SCAN single point with band energies (4 atoms, 2,048 k-points, bands at 78 k-points, spin-polarised): 6.2 min on 16 vCPUs (AMD EPYC).", "Together these used 229 vCPU-hours."]}}